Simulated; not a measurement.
{"material": "amorphous SiO₂/largely crystalline HfO₂ with an oxide layer of 75% Sn and 25% Ga", "family": "dipole layers between amorphous silica and largely crystalline hafnia", "design": {"dopant": "Sn", "codopant": "Ga", "share": 25}, "added_cations_1e14_per_cm2": {"Ga": 1.81, "Sn": 5.44}, "method": "Learned potentials made this structure. NEP89 quenched the two films, and PET-MAD relaxed them, and then, with every mass set to 25 u, melted the middle of the stack at 5000 K, held it at 3200 K for 4.5 ps, cooled it to 1400 K in 9 ps and then to 100 K, and relaxed it. r²SCAN at 500 eV (PAW, Γ point, dipole correction) then relaxed it for up to 12 steps, towards 0.12 eV/Å. Atoms tagged 0 stayed where the potentials put them, and those tagged 2 moved as one body. The undoped stacks' and crystalline oxides' values were calculated beforehand in the DFT code, with the same PAW files. A threshold shift is the vacuum step of a blank, which is the same stack with a layer of HfO₂, less this stack's.", "check_against_measurements": "This method missed its check: for six elements, differences between mean shifts were 0.32 V off, where 0.25 was allowed and predicting no change gives 0.44. That supports a large change's direction, and not its size. The other quantities are unchecked. No measured shift was compared for Ga. No measured shift was compared for Sn.", "limits": "There is no silicon channel, gate metal or fixed charge, and the layer was put at the interface by hand. The potentials have no explicit long-range electrostatics. PET-MAD's energies favour large dipoles more than r²SCAN's do, so it probably exaggerates differences between layers. The slab's free faces can set its gap. The melt's height is fixed by an assumed volume for each oxide, which the added thickness mostly repeats.", "note": "This is one small glass. Its step scatters from glass to glass by 0.6 to 1.2 V, depending on the layer, so only the mean of many is a prediction. A state's shares are as the DFT code divides it among the atoms, and another division would give other shares.", "zero_of_the_shifts": "The blank only adds HfO₂ to HfO₂, which should shift nothing, yet its vacuum step lies 0.26 ± 0.05 V from that of the stack with no layer, for an unknown cause. So the zero of these shifts is unsure by about that much, and those from the blank were mostly more negative than the measured ones.", "threshold_shift_of_all_cells_V": {"mean": 0.114, "standard_error": 0.069, "cells": 120, "mean_from_the_stack_with_no_layer": 0.375}, "r2SCAN": {"vacuum_step_hafnia_less_silica_eV": -2.036, "slab_gap_eV": 2.566, "highest_filled_state_shares": {"Si": 0.0, "O": 0.95, "Hf": 0.04, "Ga": 0.0, "Sn": 0.0}, "lowest_empty_state_shares": {"Si": 0.03, "O": 0.58, "Hf": 0.04, "Ga": 0.01, "Sn": 0.34}, "threshold_shift_V": -0.366, "largest_force_left_eV_per_angstrom": 0.064, "dopants": {"Ga": {"effective_coordination_number": 3.57, "oxygen_bond_angstrom": 1.827, "share_of_its_oxygens_on_Si": 0.88, "share_of_its_oxygens_on_Hf": 0.0}, "Sn": {"effective_coordination_number": 4.92, "oxygen_bond_angstrom": 2.017, "share_of_its_oxygens_on_Si": 0.46, "share_of_its_oxygens_on_Hf": 0.46}}, "Si_O_Si_bridges": 39, "oxygens_on_one_Si": 18, "O_O_bonds": 0}, "structure_from_the_learned_potentials": {"cell_angstrom": [10.5, 10.5, 29.0], "elements": "Si O O O O O Si Si Si O O Si O O O O Si O Si O O Si Si O O O Si O O Si O O Si Si O Si O Si O O Si Si Si O O O O O Si O O O O O O O O O Si O O O Si O Si O Si O O O Si O Hf Hf Hf O O O O O O O O O O O O Hf Hf Hf O O Hf Hf Hf O Hf Hf O Hf Hf O O O O O Hf O O O Hf Hf O Hf O O O Hf O Hf O O O O O O O O Hf O O O O O O Hf Hf Hf O Hf O O O O Ga O O Sn Sn Sn O O O Sn Ga O O Sn O O Sn O O O O O O", "tags": "11100010111010010101100000010100011110001100100101010010101101101001010122221122211221111112112221212121112211112111221221111222221221212221112211111111111111111111111", "positions_angstrom": [[8.016, 3.98, 10.823], [6.418, 3.639, 10.59], [6.391, 8.851, 9.864], [1.648, 9.165, 5.532], [3.771, 7.743, 5.155], [7.476, 1.032, 5.796], [2.367, 1.479, 14.541], [8.667, 5.42, 8.209], [6.266, 7.011, 15.636], [3.898, 9.997, 11.226], [4.111, 2.254, 11.216], [5.131, 8.196, 5.942], [3.038, 0.752, 13.273], [7.151, 5.95, 8.089], [3.136, 3.356, 7.098], [4.931, 5.292, 13.31], [9.757, 3.975, 6.186], [8.071, 4.539, 12.335], [4.71, 3.02, 7.07], [5.439, 3.208, 15.644], [1.772, 4.366, 9.276], [0.182, 9.459, 6.148], [2.316, 7.725, 5.851], [6.136, 0.165, 7.818], [9.752, 8.157, 5.811], [8.655, 4.036, 7.375], [6.038, 0.501, 6.258], [1.59, 8.825, 10.923], [9.465, 2.635, 5.381], [1.596, 4.806, 10.837], [4.958, 1.707, 6.132], [1.26, 6.576, 5.432], [10.224, 6.617, 5.996], [4.175, 0.851, 12.089], [6.462, 4.1, 18.492], [5.372, 2.486, 10.167], [2.3, 8.275, 15.916], [5.891, 5.716, 7.1], [1.317, 1.88, 8.399], [0.708, 3.971, 6.903], [6.636, 10.366, 9.339], [3.616, 6.037, 12.618], [0.189, 0.71, 8.558], [9.818, 6.382, 7.568], [9.066, 0.683, 12.308], [0.458, 9.828, 7.724], [9.933, 0.17, 5.433], [5.919, 0.974, 10.252], [9.016, 1.282, 6.149], [2.659, 5.761, 13.947], [6.062, 6.858, 5.926], [0.035, 0.576, 10.143], [9.345, 1.273, 7.77], [4.539, 5.926, 7.991], [3.648, 7.708, 9.8], [2.402, 7.455, 7.461], [8.754, 5.022, 9.785], [9.585, 5.311, 5.258], [3.164, 8.568, 11.072], [3.111, 5.212, 11.345], [4.741, 8.423, 7.512], [5.533, 0.813, 12.949], [9.088, 1.016, 10.762], [5.104, 2.772, 8.614], [7.169, 8.097, 11.105], [5.697, 9.625, 5.435], [1.774, 3.389, 7.968], [8.802, 2.588, 10.585], [5.662, 4.224, 6.5], [8.751, 7.914, 10.695], [3.788, 7.325, 8.268], [8.167, 0.124, 9.767], [4.406, 4.509, 23.406], [7.906, 9.761, 23.424], [6.156, 1.844, 22.309], [7.906, 0.729, 22.031], [2.633, 7.446, 20.182], [0.993, 7.438, 18.158], [6.157, 8.467, 23.793], [4.407, 3.256, 21.821], [7.91, 8.51, 21.838], [1.082, 3.528, 11.692], [4.28, 2.158, 18.031], [6.154, 5.656, 23.838], [6.152, 0.41, 23.845], [4.274, 5.16, 19.117], [6.101, 2.206, 20.241], [2.661, 6.298, 18.398], [4.401, 8.937, 19.694], [5.953, 6.103, 18.371], [7.014, 7.228, 17.061], [4.406, 0.728, 22.024], [6.456, 9.986, 14.015], [0.56, 3.447, 19.706], [4.405, 9.763, 23.42], [0.905, 0.73, 22.024], [0.906, 4.51, 23.411], [7.881, 3.122, 19.599], [4.408, 8.508, 21.837], [5.944, 1.886, 16.931], [7.904, 4.508, 23.409], [9.628, 9.987, 20.071], [2.656, 0.413, 23.842], [7.863, 1.741, 17.952], [6.273, 9.613, 19.656], [6.506, 7.037, 20.027], [2.657, 7.099, 22.318], [9.652, 3.217, 23.784], [9.519, 1.94, 20.132], [5.159, 5.898, 16.156], [4.493, 3.291, 19.708], [0.826, 8.662, 19.818], [9.659, 8.469, 23.794], [8.053, 8.633, 19.656], [7.179, 6.556, 14.423], [2.543, 5.268, 16.505], [7.906, 5.984, 22.026], [9.655, 1.847, 22.313], [9.671, 7.425, 20.224], [9.657, 7.1, 22.319], [2.658, 5.657, 23.839], [3.984, 10.047, 17.98], [2.702, 2.266, 20.102], [8.983, 9.199, 17.851], [0.055, 4.51, 14.548], [2.657, 3.217, 23.776], [0.901, 3.257, 21.827], [9.657, 0.412, 23.845], [2.656, 1.846, 22.307], [7.905, 3.257, 21.824], [2.69, 3.1, 14.5], [9.656, 5.657, 23.839], [0.907, 5.982, 22.025], [8.027, 0.234, 14.77], [0.906, 8.507, 21.837], [9.642, 0.621, 18.384], [0.906, 9.764, 23.42], [6.156, 7.099, 22.317], [6.155, 3.215, 23.778], [2.532, 0.908, 18.52], [9.368, 4.395, 19.358], [10.17, 7.14, 15.663], [4.407, 5.982, 22.02], [2.656, 8.469, 23.791], [0.841, 3.394, 13.435], [7.082, 8.941, 12.492], [6.432, 6.694, 11.375], [0.325, 8.686, 16.671], [9.834, 0.009, 13.978], [4.044, 4.536, 15.168], [3.6, 7.634, 12.368], [5.467, 0.306, 15.839], [0.764, 1.606, 14.052], [1.121, 5.965, 15.252], [6.796, 5.711, 12.86], [0.765, 2.034, 18.227], [0.983, 10.025, 18.186], [10.491, 7.904, 11.53], [5.403, 8.375, 15.126], [10.434, 10.423, 15.873], [3.889, 9.453, 16.114], [2.712, 0.724, 15.928], [0.655, 6.086, 11.166], [4.391, 7.523, 18.206], [1.777, 4.836, 19.288], [2.659, 10.068, 20.053], [10.454, 8.734, 13.311]]}, "structure_after_r2SCAN": {"cell_angstrom": [10.5, 10.5, 29.0], "elements": "Si O O O O O Si Si Si O O Si O O O O Si O Si O O Si Si O O O Si O O Si O O Si Si O Si O Si O O Si Si Si O O O O O Si O O O O O O O O O Si O O O Si O Si O Si O O O Si O Hf Hf Hf O O O O O O O O O O O O Hf Hf Hf O O Hf Hf Hf O Hf Hf O Hf Hf O O O O O Hf O O O Hf Hf O Hf O O O Hf O Hf O O O O O O O O Hf O O O O O O Hf Hf Hf O Hf O O O O Ga O O Sn Sn Sn O O O Sn Ga O O Sn O O Sn O O O O O O", "tags": "11100010111010010101100000010100011110001100100101010010101101101001010122221122211221111112112221212121112211112111221221111222221221212221112211111111111111111111111", "positions_angstrom": [[8.037, 3.953, 10.797], [6.432, 3.618, 10.6], [6.393, 8.819, 9.873], [1.648, 9.165, 5.532], [3.771, 7.743, 5.155], [7.476, 1.032, 5.796], [2.198, 1.249, 14.334], [8.667, 5.42, 8.209], [6.198, 6.778, 15.674], [3.908, 9.938, 11.057], [4.108, 2.21, 11.164], [5.131, 8.196, 5.942], [2.808, 0.624, 12.99], [7.151, 5.95, 8.089], [3.136, 3.356, 7.098], [4.992, 5.168, 13.206], [9.757, 3.975, 6.186], [8.133, 4.474, 12.324], [4.71, 3.02, 7.07], [5.24, 2.899, 15.442], [1.746, 4.392, 9.246], [0.182, 9.459, 6.148], [2.316, 7.725, 5.851], [6.136, 0.165, 7.818], [9.752, 8.157, 5.811], [8.655, 4.036, 7.375], [6.038, 0.501, 6.258], [1.589, 8.773, 11.021], [9.465, 2.635, 5.381], [1.63, 4.776, 10.819], [4.958, 1.707, 6.132], [1.26, 6.576, 5.432], [10.224, 6.617, 5.996], [4.08, 0.772, 11.969], [6.065, 3.505, 18.239], [5.396, 2.465, 10.154], [2.004, 7.939, 15.549], [5.891, 5.716, 7.1], [1.317, 1.88, 8.399], [0.708, 3.971, 6.903], [6.639, 10.33, 9.326], [3.714, 5.964, 12.503], [0.189, 0.71, 8.558], [9.818, 6.382, 7.568], [8.916, 0.702, 12.256], [0.458, 9.828, 7.724], [9.933, 0.17, 5.433], [5.974, 0.963, 10.261], [9.016, 1.282, 6.149], [2.708, 5.595, 13.774], [6.062, 6.858, 5.926], [0.029, 0.557, 10.148], [9.345, 1.273, 7.77], [4.539, 5.926, 7.991], [3.612, 7.632, 9.804], [2.402, 7.455, 7.461], [8.762, 5.023, 9.784], [9.585, 5.311, 5.258], [3.165, 8.51, 11.061], [3.177, 5.185, 11.218], [4.741, 8.423, 7.512], [5.343, 0.652, 12.955], [9.058, 0.994, 10.706], [5.104, 2.772, 8.614], [7.178, 8.048, 11.098], [5.697, 9.625, 5.435], [1.774, 3.389, 7.968], [8.812, 2.568, 10.496], [5.662, 4.224, 6.5], [8.763, 7.889, 10.687], [3.788, 7.325, 8.268], [8.185, 0.064, 9.705], [4.039, 3.969, 23.183], [7.54, 9.221, 23.201], [5.789, 1.304, 22.086], [7.539, 0.189, 21.808], [2.247, 6.938, 19.979], [0.715, 7.008, 17.847], [5.791, 7.927, 23.57], [4.04, 2.716, 21.598], [7.543, 7.971, 21.616], [1.156, 3.461, 11.63], [3.926, 1.649, 17.814], [5.787, 5.116, 23.615], [5.786, -0.13, 23.622], [3.922, 4.638, 18.988], [5.741, 1.671, 20.022], [2.311, 5.806, 18.242], [4.026, 8.424, 19.492], [5.581, 5.554, 18.218], [6.794, 6.926, 17.201], [4.039, 0.188, 21.801], [6.279, 9.829, 13.998], [0.193, 2.928, 19.499], [4.039, 9.223, 23.198], [0.539, 0.19, 21.802], [0.539, 3.97, 23.188], [7.541, 2.593, 19.421], [4.042, 7.968, 21.614], [5.671, 1.619, 16.789], [7.538, 3.968, 23.186], [9.2, 9.431, 19.749], [2.289, -0.127, 23.619], [7.552, 1.287, 17.744], [5.909, 9.049, 19.414], [6.154, 6.449, 19.868], [2.291, 6.559, 22.095], [9.286, 2.677, 23.561], [9.164, 1.41, 19.914], [5.16, 5.542, 16.035], [4.123, 2.752, 19.508], [0.416, 8.148, 19.589], [9.292, 7.929, 23.571], [7.66, 8.043, 19.282], [7.189, 6.436, 14.484], [2.487, 5.03, 16.289], [7.54, 5.444, 21.803], [9.288, 1.307, 22.09], [9.309, 6.895, 19.955], [9.291, 6.56, 22.096], [2.291, 5.117, 23.616], [3.55, 9.476, 17.749], [2.335, 1.765, 19.9], [8.652, 8.75, 17.499], [0.1, 4.423, 14.46], [2.29, 2.677, 23.554], [0.535, 2.717, 21.604], [9.29, -0.128, 23.623], [2.289, 1.306, 22.084], [7.539, 2.717, 21.601], [2.6, 2.851, 14.358], [9.289, 5.117, 23.616], [0.541, 5.442, 21.802], [7.774, 0.246, 14.712], [0.54, 7.967, 21.614], [9.294, 0.163, 18.092], [0.539, 9.224, 23.197], [5.79, 6.559, 22.094], [5.788, 2.675, 23.555], [2.184, 0.412, 18.329], [8.994, 3.882, 19.18], [9.968, 6.86, 15.313], [4.041, 5.442, 21.797], [2.289, 7.929, 23.568], [0.807, 3.284, 13.348], [7.066, 8.872, 12.497], [6.477, 6.629, 11.387], [-0.052, 8.359, 16.427], [9.595, 0.003, 13.934], [3.961, 4.306, 14.949], [3.676, 7.583, 12.349], [5.166, 0.002, 15.735], [0.586, 1.48, 13.968], [1.156, 5.95, 15.042], [6.865, 5.643, 12.87], [0.428, 1.545, 18.023], [0.652, 9.537, 18.001], [10.477, 7.852, 11.569], [5.281, 8.077, 15.113], [10.093, 10.226, 15.848], [3.619, 9.107, 15.848], [2.448, 0.322, 15.632], [0.701, 6.04, 11.275], [4.065, 6.975, 18.057], [1.394, 4.288, 18.972], [2.323, 9.592, 19.872], [10.306, 8.757, 13.302]]}, "run_times": ["melt and quench of 2 cells with the learned potential PET-MAD, 64 runs (167 atoms): 2,105 to 6,058 s each on 4 vCPUs (AMD EPYC, Intel Xeon).", "r²SCAN relaxation, 128 runs (167 atoms): 113 to 1,350 s each on 16 vCPUs (AMD EPYC, Intel Xeon).", "HSE06 single point, 4 runs (167 atoms): 551 to 1,048 s each on 16 vCPUs (Intel Xeon)."]}